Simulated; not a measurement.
{"subject": "Segregation of Cl in place of Al to the coincidence interface of NiAl(110) with Si-terminated 3C-SiC(111)", "series": ["Guests in place of Al at the coincidence interface of NiAl(110) with Si-terminated 3C-SiC(111), in which the guest changes", "Cl in place of Al at the interfaces of NiAl (CsCl type), in which the other material or the faces that meet changes"], "method": "Plane-wave PAW r²SCAN, at a cutoff of 480 eV, with no spin–orbit coupling, zero-point energy or entropy. The periodic cell has 232 sites and one guest for every 1.16 nm² of the interface, 8.1 Å from its images. Its size is fixed, and its second interface, whose atoms are held, is 12.2 Å away across the NiAl. The learned potential PET-MAD proposed forms at the interface from 82 starts. r²SCAN relaxed 7 of those forms, mostly the likeliest to be lowest. The perfect crystal, in a cell of 128 sites, was searched likewise. Throughout, the perfect crystal included, the guest replaces one Al atom. It may prefer another sort of site, which isn't compared here. A guest beside a vacancy wasn't tried, and a large one may lie lower there. Nor was it tried on the sites of the SiC or inside that, where it may lie lower. Relaxations ran to 0.015 eV/Å, looser than the program's default, on 3 k-points with a Gaussian smearing of 0.25 eV. Each energy is a single point on 22 k-points, at a smearing of 0.15 eV, with a search for lower electronic states, extrapolated to no smearing. In those the program solves a few k-points and interpolates to the rest, which isn't its default, and the search's trials take a coarser mesh. The other cells' meshes are about as dense. The other methods are such single points on r²SCAN's lowest structures, scaled to their own volume of NiAl: PBEsol (390 eV, lengths × 0.9993) and RPBE (390 eV, lengths × 1.0186). Neighbours are an element's atoms up to 1.25 times as far as its nearest. A segregation energy is a form's energy less that of the guest's lowest form in the perfect crystal, so a negative one means that the interface binds it. Whether the guest would dissolve or precipitate isn't tested.", "known_errors": "In our tests on 6 cases at interfaces, twice the area moved the lowest segregation energy by 0.04 eV on average (8% of the mean size, and at most 0.11 eV), and the change in the work of separation by 0.07 eV on average (8% of the mean size, and at most 0.18 eV). Harder searches on other potentials found a form over 0.05 eV lower, in the bulk or at the interface, in none of 20 random cases, and on the faces in 4 of 20. None of those tests had a compound wire or SiO2. ", "lab_check": "Too few measurements could be compared to pass or fail our segregation energies at interfaces. Against the only one, a loosely measured enthalpy at Al's interface with Al₂O₃, r²SCAN bound the guest too weakly, by 57% of the measured size.", "clean_interface": {"method": "r²SCAN", "surface_cells_of_wire_and_partner": [10, 14], "angle_between_their_shortest_lattice_vectors_deg": 10.9, "wire_strain_percent": 0, "partner_principal_strains_percent": [1.4, -0.6], "wire_thickness_A": 12.2, "partner_thickness_A": 10.4, "wire_atoms_in_a_full_layer": 20, "wire_atoms_added_at_the_interface": 0, "wires_outer_layers": [{"atoms": 20, "spacing_from_the_partners_first_layer_A": 2.3}], "pairs_across_the_interface": {"Al-C": {"shortest_A": 3.08}, "Al-Si": {"shortest_A": 2.46, "within_2.78_A": {"pairs_per_nm2": 5.2, "mean_A": 2.58}}, "Ni-C": {"shortest_A": 2.21, "within_2.4_A": {"pairs_per_nm2": 0.9, "mean_A": 2.21}}, "Ni-Si": {"shortest_A": 2.33, "within_2.82_A": {"pairs_per_nm2": 11.2, "mean_A": 2.45}}}, "work_of_separation_J_m2": 3.04, "work_of_adhesion_against_a_perfect_face_J_m2": 3.04, "work_of_parting_one_layer_within_the_wire_J_m2": 3.46, "found_by": "learned potentials' searches over translations and the number of the wire's formula units, with the lowest forms relaxed in r²SCAN. The orientation and termination were chosen, and the interface was kept sharp."}, "in_the_perfect_crystal": [{"form": "in place of Al", "r²SCAN": {"site_without_the_guest": {"neighbours": "8 Ni at a mean 2.48 Å and 6 Al at a mean 2.86 Å", "Voronoi_volume_A3": 11.7}, "guest_off_that_site_A": 0.49, "guest_to_neighbours_A": {"Ni": [2.34, 2.34, 2.34, 2.34, 2.87, 2.88, 2.88, 2.88], "Al": [2.5, 2.96, 2.96, 2.96, 2.96]}, "guest_Voronoi_volume_A3": 12.8, "largest_move_of_the_host_A": 0.13, "guest_Bader_charge_e": -0.73, "guest_Hirshfeld_moment_muB": 0.0}, "PBEsol": {"guest_Hirshfeld_moment_muB": 0.0}, "RPBE": {"guest_Hirshfeld_moment_muB": 0.0}}], "at_the_interface": [{"form": "in place of Al, 0.7 Å from the plane (the roomiest site)", "such_places_per_nm2": 0.86, "r²SCAN": {"site_without_the_guest": {"neighbours": "6 Ni at a mean 2.53 Å, 1 Si at a mean 2.47 Å, 4 Al at a mean 2.86 Å and 3 C at a mean 3.55 Å", "Voronoi_volume_A3": 13.5}, "guest_off_that_site_A": 0.76, "guest_to_neighbours_A": {"Si": [2.13], "Ni": [2.33, 2.44]}, "guest_Voronoi_volume_A3": 15.8, "largest_move_of_the_host_A": 0.23, "guest_Bader_charge_e": -0.81, "guest_Hirshfeld_moment_muB": 0.0, "segregation_energy_eV": -2.84}, "PBEsol": {"guest_Hirshfeld_moment_muB": 0.0}, "RPBE": {"guest_Hirshfeld_moment_muB": 0.0}}, {"form": "in place of Al, 0.7 Å from the plane", "such_places_per_nm2": 0.86, "r²SCAN": {"site_without_the_guest": {"neighbours": "6 Ni at a mean 2.53 Å, 1 Si at a mean 2.46 Å and 4 Al at a mean 2.86 Å", "Voronoi_volume_A3": 13.5}, "guest_off_that_site_A": 0.65, "guest_to_neighbours_A": {"Si": [2.13], "Ni": [2.33, 2.44, 2.9]}, "guest_Voronoi_volume_A3": 15.5, "largest_move_of_the_host_A": 0.22, "guest_Bader_charge_e": -0.8, "guest_Hirshfeld_moment_muB": 0.0, "segregation_energy_eV": -2.8}}, {"form": "in place of Al, 0.7 Å from the plane", "such_places_per_nm2": 0.86, "r²SCAN": {"site_without_the_guest": {"neighbours": "6 Ni at a mean 2.48 Å, 2 Si at a mean 2.90 Å, 4 Al at a mean 2.84 Å and 3 C at a mean 3.63 Å", "Voronoi_volume_A3": 13.1}, "guest_off_that_site_A": 0.94, "guest_to_neighbours_A": {"Si": [2.12], "Ni": [2.25, 2.31], "Al": [2.91, 2.99, 3.18, 3.53]}, "guest_Voronoi_volume_A3": 15.3, "largest_move_of_the_host_A": 0.45, "guest_Bader_charge_e": -0.82, "guest_Hirshfeld_moment_muB": 0.0, "segregation_energy_eV": -2.54}}, {"form": "in place of Al, 0.7 Å from the plane", "such_places_per_nm2": 0.86, "r²SCAN": {"site_without_the_guest": {"neighbours": "6 Ni at a mean 2.48 Å, 3 Si at a mean 3.06 Å, 4 Al at a mean 2.82 Å and 1 C at a mean 3.10 Å", "Voronoi_volume_A3": 13.0}, "guest_off_that_site_A": 0.96, "guest_to_neighbours_A": {"Si": [2.14], "Ni": [2.39, 2.43, 2.85], "Al": [2.41]}, "guest_Voronoi_volume_A3": 15.9, "largest_move_of_the_host_A": 1.01, "guest_Bader_charge_e": -0.91, "guest_Hirshfeld_moment_muB": 0.0, "segregation_energy_eV": -2.47}}, {"form": "in place of Al, 0.7 Å from the plane", "such_places_per_nm2": 0.86, "r²SCAN": {"site_without_the_guest": {"neighbours": "6 Ni at a mean 2.50 Å, 2 Si at a mean 2.92 Å, 4 Al at a mean 2.82 Å and 2 C at a mean 3.49 Å", "Voronoi_volume_A3": 13.3}, "guest_off_that_site_A": 1.07, "guest_to_neighbours_A": {"Si": [2.13], "Ni": [2.28, 2.35], "Al": [2.85, 3.06, 3.09, 3.45]}, "guest_Voronoi_volume_A3": 15.7, "largest_move_of_the_host_A": 0.69, "guest_Bader_charge_e": -0.82, "guest_Hirshfeld_moment_muB": 0.0, "segregation_energy_eV": -2.4}}, {"form": "in place of Al, 0.6 Å from the plane", "such_places_per_nm2": 0.86, "r²SCAN": {"site_without_the_guest": {"neighbours": "6 Ni at a mean 2.49 Å, 4 Al at a mean 2.81 Å, 3 Si at a mean 3.08 Å and 3 C at a mean 3.58 Å", "Voronoi_volume_A3": 13.2}, "guest_off_that_site_A": 1.13, "guest_to_neighbours_A": {"Si": [2.15], "Ni": [2.29, 2.44, 2.84], "Al": [2.32], "C": [2.93, 3.04, 3.26]}, "guest_Voronoi_volume_A3": 15.3, "largest_move_of_the_host_A": 0.5, "guest_Bader_charge_e": -0.93, "guest_Hirshfeld_moment_muB": 0.0, "segregation_energy_eV": -2.3}}, {"form": "in place of Al, 3.2 Å from the plane (the tightest site)", "such_places_per_nm2": 0.86, "r²SCAN": {"site_without_the_guest": {"neighbours": "8 Ni at a mean 2.46 Å and 6 Al at a mean 2.86 Å", "Voronoi_volume_A3": 11.5}, "guest_off_that_site_A": 0.58, "guest_to_neighbours_A": {"Ni": [2.26, 2.28, 2.28, 2.34, 2.74], "Al": [2.49, 2.81, 2.98, 3.02, 3.06]}, "guest_Voronoi_volume_A3": 12.4, "largest_move_of_the_host_A": 0.21, "guest_Bader_charge_e": -0.76, "guest_Hirshfeld_moment_muB": 0.0, "segregation_energy_eV": 0.08}}], "lowest_form": {"segregation_energy_eV": {"r²SCAN": -2.84, "PBEsol": -2.41, "RPBE": -2.51}, "agreement": "The methods agree on the sign. In r²SCAN, PBEsol and RPBE the interface binds the guest. They span 0.43 eV, or 15% of the largest."}, "cohesion": {"method": "The cell is parted between its two materials by 13 Å of vacuum, with a dipole correction, and relaxed. The change in the work of separation is the guest's energy on the faces less that in its lowest form at the interface (Rice and Wang's measure), so a positive one strengthens it and a negative one embrittles it. This is ideal brittle parting, with no plasticity, and it matters only as far as the guest gathers there. r²SCAN relaxed 4 of the potential's forms on the faces. The two materials stay joined at the cell's second interface.", "lab_check": "This sort missed its lab check, of the sign of a guest's effect on adhesion. With the guest in the lowest form that counted on either face, r²SCAN (in some cases r²SCAN+rVV10) had the right sign in 12 of 13 cases where it lowers a measured adhesion, and in 6 of 11 where it raises one (3 of 11 before we found values on oxides' faces unsound, and stopped counting them). With the guest kept on the wire's face those were 9 of 13 and 9 of 11. Most of the measurements are loose, and a bare face can be far more reactive than a real one.", "doubts": ["Some of these results are doubtful; see the notes after them."], "with_the_guest_on_the_face_of_the_wire": {"form": "1.6 Å beyond the outermost plane of the face of NiAl, with one Al site left empty 2.9 Å away", "r²SCAN": {"site_without_the_guest": {"neighbours": "6 Ni at a mean 2.52 Å and 4 Al at a mean 2.89 Å"}, "guest_off_that_site_A": 2.88, "guest_to_neighbours_A": {"Al": [2.36], "Ni": [2.36, 2.36]}, "largest_move_of_the_host_A": 0.16, "guest_Bader_charge_e": -0.73, "guest_Hirshfeld_moment_muB": 0.0, "change_in_work_function_eV": -0.01, "segregation_energy_eV": -4.12}, "PBEsol": {"guest_Hirshfeld_moment_muB": 0.0}, "RPBE": {"guest_Hirshfeld_moment_muB": 0.0}, "change_in_work_of_separation_eV_per_guest": {"r²SCAN": -1.28, "PBEsol": -1.11, "RPBE": -1.37}, "at_this_coverage": {"r²SCAN": {"J_m2": -0.18, "percent_of_the_clean_work": -5.8}}, "agreement": "The methods agree on the sign. In r²SCAN, PBEsol and RPBE it lowers the work of this parting, which isn't the easiest. They span 0.26 eV, or 19% of the largest."}, "with_the_guest_on_the_face_of_the_other_material": {"form": "2.0 Å beyond the outermost plane of the face of SiC, with one Al site left empty on the other face", "r²SCAN": {"site_without_the_guest": {"neighbours": "6 Ni at a mean 2.52 Å and 4 Al at a mean 2.89 Å"}, "guest_to_neighbours_A": {"Si": [2.07]}, "largest_move_of_the_host_A": 0.12, "guest_Bader_charge_e": -0.8, "guest_Hirshfeld_moment_muB": 0.09, "change_in_work_function_eV": 0.06, "segregation_energy_eV": -4.97}, "PBEsol": {"guest_Hirshfeld_moment_muB": 0.09}, "RPBE": {"guest_Hirshfeld_moment_muB": 0.08}, "change_in_work_of_separation_eV_per_guest": {"r²SCAN": -2.13, "PBEsol": -1.96, "RPBE": -2.35}, "at_this_coverage": {"r²SCAN": {"J_m2": -0.29, "percent_of_the_clean_work": -9.7}}, "agreement": "The methods agree on the sign. In r²SCAN, PBEsol and RPBE it lowers the work of separation of the interface. They span 0.39 eV, or 17% of the largest."}, "notes_on_the_results": {"doubts": ["In r²SCAN, PBEsol and RPBE, on the faces, the cell without the guest is magnetic, and the guest can change its moments."]}}, "structure": {"about": "The lowest form at the interface, relaxed in r²SCAN, in Å, from the guest outwards. The interface is normal to z.", "cell": [[0.0, 8.099, 0.0], [-14.318, 0.0, 0.0], [-0.861, 0.556, 22.527]], "atoms": "Cl 0.00 0.00 0.00; Si -0.01 0.12 2.12; Ni -1.54 -1.66 -0.53; Ni 1.68 -1.74 -0.37; Al 0.13 -1.54 -2.53; Ni -1.41 0.49 -2.59; Al -2.89 0.53 -0.58; Ni -1.35 2.64 -0.52; C 1.37 -1.03 2.54; Ni 1.70 2.49 -0.57; C -1.71 -0.46 2.53; Ni 1.61 0.48 -2.63; C 0.34 1.88 2.48; Al 3.05 0.43 -0.63; Si -2.01 -2.18 1.77; Si 1.06 -2.75 1.82; Al 0.11 2.47 -2.50; Si 3.05 -0.46 1.87; Si 2.03 2.44 1.73; Si -1.04 3.00 1.77; Si -3.06 0.72 1.87; Al 0.13 -3.62 -0.54; Al -2.83 -1.52 -2.56; C -0.66 -3.35 2.44; Al 3.00 -1.56 -2.49; C 3.40 1.29 2.44; C -2.71 2.44 2.52; Al -2.80 2.54 -2.51; Ni -1.32 -3.53 -2.56; Al -2.84 -3.55 -0.56; Al 0.09 0.49 -4.56; Ni 1.60 -3.58 -2.55; Al 3.00 2.49 -2.59; Ni 4.40 -1.61 0.25; Ni -4.41 -1.51 -0.58; Si 1.37 -1.04 4.42; Si -1.71 -0.46 4.41; Si 0.35 1.88 4.38; Al 3.06 -3.64 -0.57; Ni -1.34 -1.54 -4.54; Ni -4.27 0.50 -2.56; Ni -4.26 2.67 -0.44; Ni 1.56 -1.54 -4.55; Ni 4.50 2.42 -0.54; Ni 4.42 0.53 -2.67; C 2.40 -3.93 2.45; C -3.72 -2.78 2.41; C -0.33 -1.61 5.02; C 1.72 0.72 4.99; C 4.46 -1.60 2.45; C -1.35 1.30 5.00; Ni -1.35 2.55 -4.53; C -4.78 0.13 2.44; Al -2.79 0.51 -4.58; Ni 1.54 2.52 -4.57; Al 2.96 0.49 -4.63; Si -0.67 -3.34 4.35; Si -5.06 -1.62 1.71; Si 4.11 -3.36 1.88; Si 3.41 1.29 4.33; Si 5.08 1.88 1.73; Si -4.08 3.53 1.81; Si -2.71 2.45 4.38; Al 0.13 -3.55 -4.53; Al -5.72 0.54 -0.61; Al 5.80 0.47 -0.60; C 2.75 -2.19 4.98; Ni -4.27 -3.51 -2.60; C -3.41 -1.03 4.99; C 0.70 3.62 4.98; Ni 4.43 -3.64 -2.65; Si 2.40 -3.93 4.35; Si -3.74 -2.77 4.33; Al -2.80 -3.55 -4.55; Si 4.45 -1.60 4.35; Ni -4.23 -1.53 -4.59; Si -4.77 0.13 4.34; Al -5.71 -1.51 -2.60; Al 5.76 -1.54 -2.54; Ni 4.39 -1.51 -4.57; Si 6.20 -1.05 1.77; Al 2.99 -3.55 -4.62; Si -6.16 1.33 1.82; Ni -4.23 2.54 -4.54; Al -5.68 2.55 -2.51; Al -5.70 -3.50 -0.60; Al 0.10 -1.51 -6.57; Ni -1.33 0.50 -6.60; C -2.37 -3.90 4.99; Ni 1.52 0.52 -6.62; Al 5.81 -3.56 -0.58; Ni 4.42 2.51 -4.62; C 4.78 0.14 4.95; Al 5.87 2.52 -2.55; C -4.41 1.86 4.99; C 3.76 3.03 4.96; C 6.46 0.71 2.42; C -5.77 3.02 2.52; C 5.47 3.59 2.46; Al 0.09 2.52 -6.55; Si -0.33 -1.60 6.92; Si 1.72 0.73 6.87; Si -1.35 1.29 6.88; Al -2.76 -1.52 -6.58; Ni 7.13 -1.46 -0.55; Al -5.64 0.51 -4.62; Al 2.96 -1.52 -6.63; Al 5.83 0.50 -4.66; Ni -7.03 2.60 -0.28; C 0.02 0.15 7.50; Ni -1.34 -3.55 -6.49; C -6.78 -2.22 2.39; Al -2.78 2.52 -6.56; Ni 1.54 -3.57 -6.57; Ni 7.20 0.48 -2.63; Al 2.97 2.54 -6.62; Si 2.74 -2.18 6.88; Si -3.40 -1.02 6.89; Si 0.70 3.62 6.87; Si 6.47 0.71 4.32; Si -5.78 3.02 4.38; Ni -4.19 0.48 -6.62; Si 5.47 3.59 4.35; Ni 4.40 0.52 -6.64; C 3.09 -0.43 7.45; C 1.04 -2.76 7.52; C -5.43 -3.33 4.97; C 5.81 -2.76 4.94; C -2.03 -2.17 7.56; C -3.05 0.72 7.51; Al -5.68 -3.55 -4.63; C 2.07 2.47 7.48; C -1.01 3.05 7.49; C -6.47 -0.45 4.94; Al 5.83 -3.55 -4.68; Si -6.80 -2.20 4.31; Si 4.78 0.15 6.84; Si -4.42 1.87 6.88; Si 3.77 3.03 6.85; Si -2.37 4.20 6.88; Si -7.13 4.09 1.81; Ni 7.20 -3.50 -2.62; Ni -4.21 -3.53 -6.60; Al 0.07 0.53 -8.62; Ni 7.22 -1.51 -4.63; Ni 4.40 -3.57 -6.71; C 6.83 2.44 4.97; Al -5.64 -1.53 -6.64; Ni -1.35 -1.53 -8.63; Ni 1.47 -1.46 -8.67; Ni 7.25 2.51 -4.59; Al 5.80 -1.53 -6.67; Ni -1.31 2.54 -8.58; Al -2.72 0.47 -8.62; Al -5.62 2.53 -6.64; Ni 1.51 2.59 -8.58; Al 2.93 0.55 -8.62; C 4.11 -3.32 7.48; Al 0.08 -3.52 -8.49; C -5.11 -1.59 7.50; Al 5.86 2.54 -6.67; C 5.13 1.89 7.46; C -4.07 3.62 7.50; Si -5.45 -3.33 6.86; Si 5.80 -2.75 6.84; Si 0.05 0.18 9.39; Si -6.47 -0.44 6.84; Al -2.73 -3.57 -8.51; C 6.14 -1.01 7.45; Ni -4.16 -1.59 -8.64; C -6.12 1.29 7.47; Al 2.93 -3.49 -8.66; Si 3.10 -0.41 9.33; Ni 4.33 -1.49 -8.73; Ni 7.26 0.49 -6.65; Si -1.01 3.04 9.36; Si 1.06 -2.75 9.44; Si 2.09 2.44 9.37; Si -3.07 0.74 9.39; Ni -4.12 2.48 -8.68; Si -2.03 -2.18 9.48; Si 6.83 2.45 6.86; Ni 4.41 2.56 -8.67; C 1.41 -0.99 9.93; C -1.67 -0.39 10.05; C 0.37 1.91 10.01; Al -5.59 0.46 -8.63; Al 5.83 0.51 -8.65; Ni 7.26 -3.53 -6.73; C 3.45 1.31 9.95; Ni 1.48 0.72 -10.55; C -0.66 -3.34 10.12; C -2.71 2.47 10.03; Al 0.03 -1.45 -10.63; Si 4.12 -3.33 9.38; Si -5.13 -1.59 9.39; Ni -1.31 0.50 -10.73; Si 5.14 1.86 9.36; Si -4.11 3.64 9.39; Al 0.12 2.59 -10.60; Al -5.58 -3.58 -8.70; C 4.44 -1.58 9.97; C -4.75 0.14 10.02; Ni -1.30 -3.54 -10.43; C -3.77 -2.71 10.08; Al 5.83 -3.54 -8.77; Al 2.81 -1.40 -10.66; Ni 1.30 -3.48 -10.51; C -7.15 4.21 7.46; C 2.44 4.20 10.06; Al -2.64 2.43 -10.59; Al -2.74 -1.56 -10.75; Si 6.14 -1.00 9.34; Si -6.13 1.29 9.38; Ni -4.13 0.30 -10.55; Al 2.96 2.66 -10.61; Ni 7.25 -1.54 -8.69; Ni 4.34 0.62 -10.56; Ni 7.33 2.51 -8.74; Ni -3.90 -3.61 -10.54; C -5.80 3.05 9.91; C 6.50 0.73 9.96; C 5.48 3.63 9.96; Ni 4.27 -3.45 -10.72; Al -5.63 -1.61 -10.69; Al 5.74 -1.46 -10.69; Al -5.47 2.41 -10.69; C -6.84 -2.14 10.03; Al 5.89 2.51 -10.67; Si -7.15 4.21 9.36; Ni 7.31 0.39 -10.56; Ni 7.43 -3.64 -10.73"}, "run_times": ["relaxations with the learned potential PET-MAD, which propose the guest's sites, 3 runs (128 to 232 atoms): 70 to 458 s each on 16 vCPUs (AMD EPYC, Intel Xeon).", "r²SCAN relaxation, 15 runs (128 to 232 atoms): 86 to 480 s each on 8 vCPUs (AMD EPYC, Intel Xeon).", "r²SCAN single point, with a search for lower electronic states, in the DFT code, 3 runs (128 to 232 atoms): 30 to 196 s each on one H200.", "r²SCAN single point, with a search for lower electronic states, in the DFT code, 9 runs (128 to 232 atoms): 483 to 1,770 s each on 16 vCPUs (AMD EPYC, AMD EPYC 9755, Intel Xeon).", "PBEsol stresses of the perfect crystal, for its lattice, in the DFT code (2 atoms): 5 s on 16 vCPUs (AMD EPYC).", "PBEsol single point, with a search for lower electronic states, in the DFT code, 2 runs (128 to 232 atoms): 158 to 321 s each on 16 vCPUs (Intel Xeon).", "PBEsol single point, with a search for lower electronic states, in the DFT code, 3 runs (128 to 232 atoms): 18 to 26 s each on one H200.", "RPBE stresses of the perfect crystal, for its lattice, in the DFT code (2 atoms): 7 s on 16 vCPUs (AMD EPYC).", "RPBE single point, with a search for lower electronic states, in the DFT code, 2 runs (128 to 232 atoms): 85 to 449 s each on 16 vCPUs (Intel Xeon).", "RPBE single point, with a search for lower electronic states, in the DFT code, 3 runs (128 to 232 atoms): 18 to 26 s each on one H200.", "r²SCAN relaxation, 2 runs (232 atoms): 18 to 28 s each on one H200.", "r²SCAN relaxation, 7 runs (232 atoms): 373 to 2,512 s each on 16 vCPUs (AMD EPYC, Intel Xeon, Intel Xeon 6975P-C).", "r²SCAN single point, with a search for lower electronic states, in the DFT code, 2 runs (232 atoms): 56 to 128 s each on one H100.", "r²SCAN single point, with a search for lower electronic states, in the DFT code, 2 runs (232 atoms): 503 to 1,950 s each on 32 vCPUs (Intel Xeon).", "PBEsol single point, with a search for lower electronic states, in the DFT code, 2 runs (232 atoms): 902 to 1,385 s each on 32 vCPUs (AMD EPYC 9755, Intel Xeon).", "RPBE single point, with a search for lower electronic states, in the DFT code, 2 runs (232 atoms): 437 to 1,194 s each on 32 vCPUs (AMD EPYC, Intel Xeon)."]}